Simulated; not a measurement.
{"material": "amorphous B₄₆N₄₆H₈ at 2.595 g/cm³", "nominal_atomic_percent": {"B": 46.0, "H": 8.0, "N": 46.0}, "how_its_cells_were_made": "Learned potentials (NEPs) cooled 6 melts of about 105 atoms (starting temperature 4000 K) at 8.8 to 140 K/ps, at the stated density. Of several coolings of each, the amorphous one of lowest energy was annealed by the learned potential PET-MAD. The amorphous ones were 6 from NEP89. VASP, in r²SCAN+rVV10 without spin, then relaxed each glass's atoms at 0 K. Springs hindered gas molecules from forming while it was hot. The density is an input. So fast a quench leaves far more dangling bonds than a real film has, and the composition may really crystallise or unmix.", "cell": "Number 1 of 6. One cell's values scatter about the glass's.", "atoms_in_the_cell": {"B": 48, "H": 8, "N": 48}, "structure": {"method": "A learned potential's quench, last relaxed in r²SCAN+rVV10 by our DFT code.", "cubic_cell_side_angstrom": 9.155, "positions_angstrom": {"B": [[2.63, 2.43, 0.5], [1.04, 3.96, 3.9], [8.97, 6.19, 4.24], [5.92, 8.42, 2.95], [8.4, 4.7, 2.23], [4.39, 6.58, 5.65], [3.13, 5.92, 7.41], [4.56, 1.53, 1.17], [0.87, 8.34, 8.04], [6.82, 0.88, 0.12], [0.61, 1.46, 4.83], [4.6, 7.54, 1.17], [5.16, 0.76, 4.41], [2.53, 3.22, 5.78], [3.12, 1.38, 5.27], [3.78, 3.85, 1.93], [1.2, 8.23, 3.12], [2.67, 9.15, 0.41], [7.66, 5.86, 7.14], [1.36, 1.58, 8.11], [6.38, 3.08, 1.67], [4.75, 9.04, 6.03], [6.66, 7.27, 6.09], [4.48, 9.04, 8.73], [2.43, 6.14, 2.6], [8.89, 3.52, 7.16], [1.96, 6.84, 5.15], [1.41, 4.48, 1.11], [7.48, 8.33, 8.34], [8.68, 2.45, 0.57], [0.52, 1.43, 2.81], [7.8, 2.94, 5.92], [3.96, 2.04, 7.43], [3.6, 4.75, 4.24], [0.75, 5.81, 7.97], [8.49, 0.95, 7.08], [7.78, 7.28, 3.9], [8.06, 4.9, 0.12], [6.95, 6.72, 1.55], [0.56, 6.82, 1.02], [6.07, 4.79, 5.46], [5.54, 5.65, 8.87], [7.14, 0.52, 4.96], [6.26, 3.21, 8.62], [8.96, 7.96, 5.84], [2.05, 3.79, 7.27], [8.92, 9.12, 1.26], [5.45, 2.48, 6.14]], "H": [[4.56, 4.53, 7.62], [4.56, 5.72, 2.68], [6.4, 0.64, 7.12], [6.64, 4.22, 3.35], [0.84, 3.68, 6.58], [8.55, 2.86, 3.58], [3.86, 8.65, 2.81], [3.11, 9.15, 7.29]], "N": [[7.11, 2.35, 0.5], [3.82, 0.29, 4.69], [2.37, 4.09, 4.53], [6.27, 0.52, 3.57], [7.27, 7.19, 7.54], [1.61, 5.84, 1.5], [3.0, 6.67, 6.13], [5.69, 6.64, 0.78], [2.11, 7.13, 3.63], [7.13, 3.93, 2.52], [6.92, 7.4, 2.81], [8.26, 1.5, 5.58], [8.66, 4.98, 7.82], [4.73, 5.25, 5.05], [4.05, 0.4, 7.39], [8.18, 5.98, 1.21], [7.65, 8.19, 5.13], [2.5, 2.54, 8.17], [7.74, 8.82, 0.53], [0.39, 2.63, 3.72], [1.82, 1.8, 5.59], [0.63, 8.09, 1.8], [3.91, 2.47, 5.93], [3.72, 5.14, 2.76], [1.6, 0.25, 8.64], [1.97, 5.14, 7.83], [2.52, 3.57, 1.32], [6.98, 5.78, 5.88], [7.15, 0.53, 7.78], [6.57, 4.56, 8.91], [0.82, 0.37, 3.73], [3.63, 8.02, 0.18], [0.06, 1.38, 1.5], [0.1, 4.99, 3.51], [5.27, 2.7, 7.7], [3.13, 1.21, 1.06], [6.48, 3.39, 5.52], [0.53, 6.76, 5.44], [0.2, 8.84, 6.86], [0.71, 7.07, 8.65], [5.82, 0.98, 5.71], [5.39, 0.65, 0.41], [4.62, 8.07, 2.49], [9.15, 2.14, 8.02], [5.26, 7.66, 5.91], [4.44, 5.5, 7.97], [4.91, 2.87, 1.74], [9.12, 3.91, 0.93]]}}, "density": {"method": "It's an input.", "g_per_cm3": 2.6}, "pressure": {"method": "The static pressure at that density, in r²SCAN+rVV10 by our DFT code.", "known_error": "It was within 1.5 GPa of VASP's in 19 films. It depends on the quench, and isn't a prediction of a deposited film's stress.", "gpa": 1.4}, "thermal_conductivity": {"method": "Calculated by the harmonic theory of Allen and Feldman, in r²SCAN+rVV10 without spin, by our plane-wave PAW DFT code. That relaxed the cell's atoms again at its volume, to 0.003 eV/Å, and found its force constants by perturbation theory, at 500 eV and the k-point (¼, ¼, ¼). They were interpolated to 4×4×4 wavevectors, with the long-ranged forces of the Born charges. A mode's diffusivity sums its couplings to the others by the heat flux, and we gave that sum's delta function a Gaussian's standard deviation of 2.4 meV, which is four spacings of the lower half of the modes. The modes have Bose–Einstein statistics, and the structure is frozen at every temperature. Anharmonicity, the long free paths of sound waves, any electrons' heat and a film's interfaces are left out.", "known_error": "It failed its check, and can read far too low. For 17 films of silicon nitride, silicon and carbon at room temperature, it gave a median 0.7 of the measured value, and 0.4 to 1.0 for eight in ten. It told them apart no better than one constant does. Hydrogenated silicon came out at a third of the measured value, and a bulk diamond-like carbon at under a tenth. Three carbon films read 0.8 to 1.5 at room temperature, and 0.4 to 0.9 at 100 K.", "cautions": ["Some of these results are doubtful; see the notes after them."], "at_300_k_w_per_m_k": 1.69, "along_x_y_and_z_at_300_k_w_per_m_k": [1.71, 1.96, 1.4], "by_temperature_w_per_m_k": {"100 K": 0.428, "150 K": 0.772, "200 K": 1.11, "250 K": 1.42, "300 K": 1.69, "400 K": 2.09, "500 K": 2.37, "600 K": 2.56}, "notes_on_the_results": {"cautions": ["In this cell, halving or doubling the Gaussian changes the value at 100 K by 25%."]}}, "dielectric_response": {"method": "Perturbation theory in r²SCAN+rVV10 by our DFT code, on a shifted 2×2×2 mesh, with the ions' part from the harmonic modes at Γ. One soft mode can dominate that part in a cell.", "known_error": "These weren't checked against measurements, and defect levels in a quenched cell's gap can inflate them. In 16 cells the electronic constant was a median 7% above that of a method in VASP, and the static one 11%.", "electronic_dielectric_constant": 4.59, "static_dielectric_constant": 7.45, "mean_born_charges_e": {"B": 2.08, "H": 0.37, "N": -2.14}}, "run_times": ["r²SCAN+rVV10 relaxation, perturbation theory with a field and Allen–Feldman sums in our DFT code (104 atoms): 387 s on 16 vCPUs (AMD EPYC)."]}